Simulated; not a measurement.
{"material": "Nb on GaN(10-10)", "family": "contacts to nitride semiconductors", "design": {"semiconductor": "GaN", "face": "(10-10)", "contact": "Nb"}, "name": "Nb on GaN(10-10)", "semiconductor": "GaN", "semiconductor_face": "(10-10)", "contact": "Nb", "contact_structure": "bcc", "contact_space_group": "Im-3m", "spin": "none, so any magnetic order is left out", "terminating_element": null, "segregated_element": null, "method": "Periodic cells of alternating semiconductor and contact, each with two interfaces and its own orientation of the contact, which takes the strain. The learned potential PET-MAD chose each cell's endings and arrangement. Our DFT code then relaxed all but the semiconductor's middle in r²SCAN (PAW, 480 eV). A barrier joins r²SCAN's Fermi level to the bulk's HSE06 band edges through the electrostatic potential in that middle, with spin–orbit coupling in the valence edge. It and the interface energy are means of the cell's two interfaces. The interface energy is against the bulk semiconductor and the strained contact, whose strain energy is the learned potential's, at the chemical potentials given, which are in the middle of any range that is left free, and against the pure element for any added atoms. That with no reservoir has each cell at the potentials that favour it least, of those that the two crystals allow. A relaxation has settled once its forces are under 0.12 eV/Å and the next step promises under 0.03 eV, or once they are under 0.35 eV/Å and two steps have gained under 0.03 eV.", "check_against_measurements": {"summary": "This method failed its comparison with measurements on such contacts. Against published electron barriers of 13 contacts on GaN and AlN, it was 1.16 eV off (root mean square), though studies of n-type and p-type layers differ by more than that among themselves. Within one study, the difference between two contacts was 1.00 eV off, which is worse than the 0.42 eV of predicting none. AlGaN₂, BN, most compounds and interface energies are unchecked. That comparison came before the search was made to favour stoichiometric faces, and a rerun of most of its cases was still worse than predicting none. The calculated gaps of GaN and AlN are 3.15 and 5.61 eV, against a measured 3.43 (Liu et al., MRS Proceedings) and 6.02 (Physical Review B 82, 075208, 2010). So these values are this method's, and aren't known to be a real contact's.", "properties": {}}, "notes": ["every interface is clean and at 0 K; the search lets the outer 3 to 4 Å of each crystal mix, which for a reactive metal can take up most or all of the contact, as that may be only 11 Å thick", "the search is short and can miss the lowest arrangement, and the barriers have no image lowering or band bending", "the k-mesh is shifted to leave out the zone's centre, so states at a band's very edge aren't sampled; a negative barrier means that the Fermi level lies in the band, and its size is rough", "VASP supplied the band edges' small steps from the k-mesh to the true extrema, and the spin–orbit shift", "in choosing the cells, any more or less N than a stoichiometric face has was priced at whichever end of the semiconductor's range of chemical potentials favours it least"], "caution": "Some of these results are doubtful; see the notes after them.", "electron_barrier_eV": 0.54, "hole_barrier_eV": 2.61, "hse06_band_gap_eV": 3.15, "interface_energy_J_per_m2": 0.74, "interface_energy_with_no_reservoir_J_per_m2": 0.89, "values_are": "means over the cells", "cells_without_a_result": 0, "barrier_standard_error_eV": 0.2, "barrier_standard_error_is": "from the difference between a cell's two interfaces", "chemical_potentials_against_the_elements_eV": {"Ga": -0.65, "N": -0.65, "Nb": 0.0}, "cells": [{"contact_face": "(100)", "contact_strains_percent": [4.9, -3.5], "area_angstrom2": 66.2, "formula": "Ga56N56Nb48", "electron_barrier_eV": 0.38, "hole_barrier_eV": 2.78, "interface_energy_J_per_m2": 0.83, "k_mesh": [4, 4, 1], "largest_force_eV_per_angstrom": 0.167, "relaxation_settled": true, "thickest_mixed_layer_angstrom": 0.1, "contact_atoms": 48, "contact_atoms_over_3.6_angstrom_from_the_semiconductors": 24, "structure_from_the_learned_potential": {"lattice_angstrom": [[6.377, 0.0, 0.0], [0.0, 10.388, 0.0], [-1.564, -0.864, 33.236]], "species": ["Nb", "Nb", "Nb", "Nb", "Nb", "Nb", "Nb", "Nb", "Nb", "Nb", "Nb", "Nb", "N", "N", "Ga", "Ga", "Ga", "Ga", "N", "N", "N", "N", "Ga", "Ga", "N", "N", "Ga", "Ga", "N", "N", "Ga", "Ga", "Ga", "Ga", "N", "N", "Ga", "N", "Ga", "N", "Ga", "N", "Ga", "N", "Ga", "N", "Ga", "N", "Ga", "N", "Ga", "N", "Ga", "N", "Ga", "N", "Ga", "N", "Ga", "N", "Ga", "N", "Ga", "N", "Ga", "N", "Ga", "N", "Ga", "N", "Ga", "N", "Ga", "N", "Ga", "N", "Ga", "N", "Ga", "N", "Ga", "N", "Ga", "N", "Ga", "N", "Ga", "N", "Ga", "N", "Ga", "N", "Ga", "N", "Ga", "N", "Ga", "N", "Ga", "N", "N", "N", "Ga", "Ga", "Ga", "Ga", "N", "N", "Ga", "Ga", "Ga", "Ga", "N", "N", "N", "N", "N", "N", "Ga", "Ga", "Ga", "Ga", "N", "N", "Nb", "Nb", "Nb", "Nb", "Nb", "Nb", "Nb", "Nb", "Nb", "Nb", "Nb", "Nb", "Nb", "Nb", "Nb", "Nb", "Nb", "Nb", "Nb", "Nb", "Nb", "Nb", "Nb", "Nb", "Nb", "Nb", "Nb", "Nb", "Nb", "Nb", "Nb", "Nb", "Nb", "Nb", "Nb", "Nb"], "cartesian_positions_angstrom": [[3.183, 0.335, -12.735], [6.371, 0.335, -12.735], [6.372, 7.284, -12.388], [3.184, 7.284, -12.389], [6.371, 3.755, -12.382], [3.183, 3.755, -12.382], [4.78, 9.224, -10.824], [1.592, 9.224, -10.824], [1.592, 1.787, -10.809], [4.78, 1.787, -10.809], [1.592, 5.534, -10.576], [4.781, 5.534, -10.576], [6.376, 0.304, -10.539], [3.187, 0.304, -10.539], [0.002, 3.409, -9.335], [3.191, 3.409, -9.335], [3.19, 7.617, -9.307], [0.002, 7.617, -9.307], [6.375, 5.599, -9.125], [3.187, 5.599, -9.125], [6.377, 8.363, -7.382], [3.189, 8.363, -7.382], [6.376, 10.251, -7.235], [3.187, 10.251, -7.235], [0.0, 3.282, -7.335], [3.189, 3.282, -7.335], [6.377, 5.221, -7.236], [3.188, 5.221, -7.236], [1.593, 0.639, -6.546], [4.782, 0.639, -6.546], [4.783, 2.627, -6.494], [1.595, 2.627, -6.494], [1.595, 7.76, -6.424], [4.783, 7.76, -6.424], [1.594, 5.847, -6.371], [4.783, 5.847, -6.371], [4.782, -0.001, -4.564], [4.782, 8.45, -4.614], [4.783, 5.167, -4.551], [4.782, 3.206, -4.624], [1.594, -0.001, -4.564], [1.594, 8.45, -4.614], [1.595, 5.167, -4.551], [1.594, 3.206, -4.624], [3.188, 7.792, -3.682], [3.188, 5.836, -3.682], [3.188, 2.599, -3.682], [3.188, 0.642, -3.682], [6.377, 7.792, -3.682], [6.377, 5.836, -3.682], [6.377, 2.599, -3.682], [6.377, 0.642, -3.682], [6.377, 0.002, -1.841], [6.377, 8.433, -1.841], [6.377, 5.196, -1.841], [6.377, 3.239, -1.841], [3.188, 0.002, -1.841], [3.188, 8.433, -1.841], [3.188, 5.196, -1.841], [3.188, 3.239, -1.841], [4.783, 7.792, -0.92], [4.783, 5.836, -0.92], [4.783, 2.599, -0.92], [4.783, 0.642, -0.92], [1.594, 7.792, -0.92], [1.594, 5.836, -0.92], [1.594, 2.599, -0.92], [1.594, 0.642, -0.92], [1.594, 0.002, 0.92], [1.594, 8.433, 0.92], [1.594, 5.196, 0.92], [1.594, 3.239, 0.92], [4.783, 0.002, 0.92], [4.783, 8.433, 0.92], [4.783, 5.196, 0.92], [4.783, 3.239, 0.92], [6.377, 7.792, 1.841], [6.377, 5.836, 1.841], [6.377, 2.599, 1.841], [6.377, 0.642, 1.841], [3.188, 7.792, 1.841], [3.188, 5.836, 1.841], [3.188, 2.599, 1.841], [3.188, 0.642, 1.841], [3.188, 0.002, 3.682], [3.188, 8.433, 3.682], [3.188, 5.196, 3.682], [3.188, 3.239, 3.682], [6.377, 0.002, 3.682], [6.377, 8.433, 3.682], [6.377, 5.196, 3.682], [6.377, 3.239, 3.682], [1.594, 7.792, 4.564], [1.594, 5.854, 4.614], [1.594, 2.573, 4.551], [1.594, 0.612, 4.625], [4.783, 7.792, 4.564], [4.782, 5.854, 4.614], [4.783, 2.573, 4.551], [4.782, 0.612, 4.625], [1.594, 3.255, 6.371], [4.783, 3.255, 6.371], [4.782, 5.168, 6.425], [1.594, 5.169, 6.425], [1.595, 10.421, 6.494], [4.783, 10.421, 6.494], [4.783, 8.433, 6.54], [1.595, 8.433, 6.54], [3.189, 2.632, 7.236], [6.377, 2.632, 7.236], [6.378, 7.663, 7.238], [3.189, 7.663, 7.238], [3.189, 0.691, 7.336], [6.377, 0.691, 7.337], [3.187, 5.775, 7.382], [6.376, 5.775, 7.382], [-0.001, 3.013, 9.124], [3.187, 3.013, 9.124], [6.377, 5.031, 9.306], [3.189, 5.031, 9.306], [3.192, 0.808, 9.336], [0.004, 0.808, 9.336], [3.186, 8.076, 10.545], [6.374, 8.076, 10.545], [1.593, 2.945, 10.573], [4.782, 2.944, 10.573], [1.593, 9.555, 10.793], [4.782, 9.555, 10.793], [4.781, 6.612, 10.843], [1.592, 6.612, 10.843], [-0.003, 1.157, 12.356], [3.186, 1.157, 12.356], [3.183, 4.685, 12.418], [6.372, 4.685, 12.418], [3.184, 8.117, 12.743], [6.373, 8.117, 12.743], [1.596, 2.928, 13.982], [1.596, 9.935, 14.123], [1.595, 6.316, 14.188], [4.784, 2.927, 13.982], [4.784, 9.935, 14.123], [4.783, 6.316, 14.188], [6.386, 4.636, 15.808], [6.388, 1.235, 15.725], [6.39, 8.118, 15.853], [3.198, 4.636, 15.808], [3.199, 1.235, 15.725], [3.201, 8.118, 15.853], [4.802, 6.354, 17.508], [4.801, 2.95, 17.445], [4.803, 9.87, 17.382], [1.613, 6.354, 17.508], [1.612, 2.95, 17.445], [1.614, 9.87, 17.382], [3.212, 8.05, 19.099], [3.212, 4.65, 19.257], [3.212, 1.277, 19.073], [6.4, 8.049, 19.1], [6.4, 4.65, 19.257], [6.401, 1.277, 19.072]]}, "structure_relaxed_in_r2scan": {"lattice_angstrom": [[6.377, 0.0, 0.0], [0.0, 10.388, 0.0], [-1.587, -0.946, 33.086]], "species": ["Nb", "Nb", "Nb", "Nb", "Nb", "Nb", "Nb", "Nb", "Nb", "Nb", "Nb", "Nb", "N", "N", "Ga", "Ga", "Ga", "Ga", "N", "N", "N", "N", "Ga", "Ga", "N", "N", "Ga", "Ga", "N", "N", "Ga", "Ga", "Ga", "Ga", "N", "N", "Ga", "N", "Ga", "N", "Ga", "N", "Ga", "N", "Ga", "N", "Ga", "N", "Ga", "N", "Ga", "N", "Ga", "N", "Ga", "N", "Ga", "N", "Ga", "N", "Ga", "N", "Ga", "N", "Ga", "N", "Ga", "N", "Ga", "N", "Ga", "N", "Ga", "N", "Ga", "N", "Ga", "N", "Ga", "N", "Ga", "N", "Ga", "N", "Ga", "N", "Ga", "N", "Ga", "N", "Ga", "N", "Ga", "N", "Ga", "N", "Ga", "N", "Ga", "N", "N", "N", "Ga", "Ga", "Ga", "Ga", "N", "N", "Ga", "Ga", "Ga", "Ga", "N", "N", "N", "N", "N", "N", "Ga", "Ga", "Ga", "Ga", "N", "N", "Nb", "Nb", "Nb", "Nb", "Nb", "Nb", "Nb", "Nb", "Nb", "Nb", "Nb", "Nb", "Nb", "Nb", "Nb", "Nb", "Nb", "Nb", "Nb", "Nb", "Nb", "Nb", "Nb", "Nb", "Nb", "Nb", "Nb", "Nb", "Nb", "Nb", "Nb", "Nb", "Nb", "Nb", "Nb", "Nb"], "cartesian_positions_angstrom": [[3.188, 0.389, -12.794], [6.376, 0.389, -12.792], [6.376, 7.343, -12.304], [3.188, 7.343, -12.304], [6.376, 3.804, -12.347], [3.188, 3.805, -12.348], [4.782, 9.306, -10.798], [1.594, 9.306, -10.798], [1.594, 1.848, -10.814], [4.782, 1.847, -10.814], [1.594, 5.594, -10.574], [4.782, 5.594, -10.574], [6.376, 0.385, -10.627], [3.188, 0.385, -10.633], [-0.001, 3.488, -9.352], [3.188, 3.487, -9.351], [3.188, 7.655, -9.288], [-0.001, 7.656, -9.288], [6.376, 5.639, -9.092], [3.188, 5.639, -9.093], [6.377, 8.358, -7.374], [3.188, 8.357, -7.374], [6.376, 10.281, -7.338], [3.188, 10.284, -7.356], [-0.0, 3.3, -7.343], [3.188, 3.301, -7.343], [6.377, 5.236, -7.216], [3.188, 5.236, -7.217], [1.595, 0.633, -6.513], [4.781, 0.633, -6.513], [4.782, 2.617, -6.512], [1.594, 2.617, -6.512], [1.595, 7.782, -6.424], [4.782, 7.782, -6.424], [1.594, 5.861, -6.352], [4.783, 5.861, -6.352], [4.782, 0.009, -4.598], [4.783, 8.451, -4.593], [4.783, 5.168, -4.559], [4.783, 3.213, -4.616], [1.595, 0.009, -4.598], [1.594, 8.451, -4.593], [1.594, 5.168, -4.559], [1.594, 3.212, -4.616], [3.188, 7.792, -3.682], [3.188, 5.836, -3.682], [3.188, 2.599, -3.682], [3.188, 0.642, -3.682], [6.377, 7.792, -3.682], [6.377, 5.836, -3.682], [6.377, 2.599, -3.682], [6.377, 0.642, -3.682], [6.377, 0.002, -1.841], [6.377, 8.433, -1.841], [6.377, 5.196, -1.841], [6.377, 3.239, -1.841], [3.188, 0.002, -1.841], [3.188, 8.433, -1.841], [3.188, 5.196, -1.841], [3.188, 3.239, -1.841], [4.783, 7.792, -0.92], [4.783, 5.836, -0.92], [4.783, 2.599, -0.92], [4.783, 0.642, -0.92], [1.594, 7.792, -0.92], [1.594, 5.836, -0.92], [1.594, 2.599, -0.92], [1.594, 0.642, -0.92], [1.594, 0.002, 0.92], [1.594, 8.433, 0.92], [1.594, 5.196, 0.92], [1.594, 3.239, 0.92], [4.783, 0.002, 0.92], [4.783, 8.433, 0.92], [4.783, 5.196, 0.92], [4.783, 3.239, 0.92], [6.377, 7.792, 1.841], [6.377, 5.836, 1.841], [6.377, 2.599, 1.841], [6.377, 0.642, 1.841], [3.188, 7.792, 1.841], [3.188, 5.836, 1.841], [3.188, 2.599, 1.841], [3.188, 0.642, 1.841], [3.188, 0.002, 3.682], [3.188, 8.433, 3.682], [3.188, 5.196, 3.682], [3.188, 3.239, 3.682], [6.377, 0.002, 3.682], [6.377, 8.433, 3.682], [6.377, 5.196, 3.682], [6.377, 3.239, 3.682], [1.594, 7.798, 4.597], [1.594, 5.853, 4.598], [1.594, 2.576, 4.562], [1.594, 0.619, 4.613], [4.782, 7.798, 4.597], [4.783, 5.853, 4.598], [4.783, 2.576, 4.562], [4.783, 0.619, 4.613], [1.595, 3.272, 6.357], [4.783, 3.272, 6.357], [4.783, 5.194, 6.435], [1.595, 5.194, 6.435], [1.595, 10.408, 6.504], [4.783, 10.408, 6.504], [4.782, 8.425, 6.507], [1.595, 8.425, 6.507], [3.189, 2.639, 7.219], [6.378, 2.639, 7.219], [6.377, 7.697, 7.346], [3.188, 7.699, 7.355], [3.189, 0.704, 7.332], [6.378, 0.704, 7.332], [3.189, 5.772, 7.391], [6.378, 5.772, 7.39], [0.002, 3.016, 9.098], [3.19, 3.016, 9.099], [6.379, 5.027, 9.301], [3.19, 5.027, 9.301], [3.19, 0.843, 9.336], [0.002, 0.844, 9.336], [3.191, 8.098, 10.638], [6.379, 8.098, 10.634], [1.596, 2.978, 10.576], [4.785, 2.978, 10.576], [1.597, 9.563, 10.787], [4.785, 9.563, 10.787], [4.785, 6.634, 10.834], [1.597, 6.634, 10.834], [0.003, 1.166, 12.296], [3.191, 1.166, 12.297], [3.191, 4.705, 12.367], [6.38, 4.705, 12.367], [3.191, 8.126, 12.799], [6.38, 8.126, 12.797], [1.598, 2.924, 13.905], [1.598, 9.989, 14.1], [1.598, 6.281, 14.183], [4.786, 2.924, 13.905], [4.787, 9.989, 14.1], [4.787, 6.281, 14.184], [6.382, 4.615, 15.756], [6.382, 1.236, 15.638], [6.382, 8.113, 15.801], [3.193, 4.615, 15.756], [3.193, 1.236, 15.638], [3.194, 8.113, 15.801], [4.788, 6.326, 17.447], [4.788, 2.947, 17.34], [4.788, 9.84, 17.289], [1.6, 6.326, 17.447], [1.6, 2.947, 17.34], [1.6, 9.84, 17.289], [3.195, 7.962, 18.994], [3.194, 4.637, 19.185], [3.195, 1.286, 18.904], [6.383, 7.962, 18.994], [6.383, 4.637, 19.185], [6.383, 1.286, 18.904]]}}, {"contact_face": "(310)", "contact_strains_percent": [-0.5, -3.5], "area_angstrom2": 66.2, "formula": "Ga72N74Nb47", "electron_barrier_eV": 0.74, "hole_barrier_eV": 2.41, "interface_energy_J_per_m2": 0.73, "rough_electron_barriers_at_the_semiconductors_upper_and_lower_faces_from_the_field_in_its_middle_eV": [0.87, 0.62], "k_mesh": [4, 4, 1], "largest_force_eV_per_angstrom": 0.105, "relaxation_settled": true, "thickest_mixed_layer_angstrom": 0.7, "contact_atoms": 47, "contact_atoms_over_3.6_angstrom_from_the_semiconductors": 26, "structure_from_the_learned_potential": {"lattice_angstrom": [[6.377, 0.0, 0.0], [0.0, 10.388, 0.0], [-2.331, 1.895, 38.006]], "species": ["Nb", "Nb", "Nb", "Nb", "Nb", "Nb", "Nb", "Nb", "Nb", "Nb", "Nb", "Nb", "Ga", "N", "Nb", "Nb", "Nb", "N", "N", "N", "N", "Ga", "Ga", "Ga", "N", "N", "Ga", "Ga", "Ga", "Ga", "N", "N", "Ga", "N", "N", "N", "N", "Ga", "Ga", "Ga", "N", "Ga", "N", "Ga", "Ga", "Ga", "N", "N", "N", "N", "N", "N", "Ga", "Ga", "Ga", "Ga", "Ga", "N", "Ga", "N", "Ga", "N", "Ga", "N", "Ga", "N", "Ga", "N", "Ga", "N", "Ga", "N", "Ga", "N", "Ga", "N", "Ga", "N", "Ga", "N", "Ga", "N", "Ga", "N", "Ga", "N", "Ga", "N", "Ga", "N", "Ga", "N", "Ga", "N", "Ga", "N", "Ga", "N", "Ga", "N", "Ga", "N", "Ga", "N", "Ga", "N", "Ga", "N", "Ga", "N", "Ga", "N", "Ga", "N", "Ga", "N", "Ga", "N", "Ga", "N", "Ga", "Ga", "Ga", "Ga", "N", "N", "N", "N", "N", "Ga", "Ga", "Ga", "Ga", "N", "N", "N", "Ga", "N", "N", "N", "N", "Ga", "Ga", "Ga", "N", "Ga", "Ga", "Ga", "Ga", "N", "N", "N", "Ga", "N", "N", "N", "N", "Ga", "Ga", "Ga", "N", "Nb", "Nb", "Nb", "Nb", "Nb", "Nb", "Nb", "Nb", "Nb", "Nb", "Nb", "Nb", "Nb", "Nb", "Nb", "Nb", "Nb", "Nb", "Nb", "Nb", "Nb", "Nb", "Nb", "Nb", "Nb", "Nb", "Nb", "Nb", "Nb", "Nb", "Nb", "Nb"], "cartesian_positions_angstrom": [[6.182, 0.039, -16.058], [2.998, 0.065, -16.066], [1.371, 5.318, -15.905], [4.597, 5.314, -15.897], [2.895, 3.311, -15.166], [1.422, 8.4, -14.862], [4.612, 8.409, -14.851], [6.197, 3.257, -14.859], [4.443, 1.289, -14.006], [1.363, 1.21, -13.963], [2.989, 6.341, -13.578], [6.251, 6.274, -13.52], [4.451, 4.251, -13.238], [2.89, 2.42, -13.15], [6.202, 9.639, -12.858], [3.026, 9.688, -12.832], [1.639, 3.741, -12.396], [1.456, 5.78, -12.02], [4.696, 5.798, -12.008], [1.405, 0.238, -11.982], [4.728, 0.463, -11.965], [5.599, 2.401, -11.906], [4.626, 7.752, -11.882], [1.478, 7.752, -11.85], [1.626, 3.302, -10.267], [4.881, 3.166, -10.207], [4.785, 5.138, -10.177], [1.555, 10.348, -10.068], [1.578, 5.261, -10.041], [4.753, 10.378, -10.055], [4.756, 8.416, -10.041], [1.568, 8.37, -10.01], [3.215, 2.593, -9.32], [3.213, 5.806, -9.208], [3.15, 0.64, -9.208], [6.333, 5.814, -9.195], [6.365, 0.647, -9.182], [0.079, 2.61, -9.192], [3.179, 7.756, -9.12], [6.335, 7.76, -9.121], [3.202, 3.212, -7.44], [3.195, 5.163, -7.351], [0.024, 3.232, -7.371], [6.367, 5.181, -7.333], [3.178, 10.392, -7.337], [6.371, 10.384, -7.323], [3.182, 8.432, -7.324], [6.363, 8.426, -7.32], [1.598, 5.825, -6.452], [4.775, 5.825, -6.438], [4.774, 0.64, -6.441], [1.59, 0.641, -6.435], [4.785, 2.592, -6.459], [1.619, 2.595, -6.446], [1.589, 7.784, -6.41], [4.772, 7.784, -6.402], [4.781, 0.005, -4.588], [4.781, 8.437, -4.59], [4.782, 5.188, -4.587], [4.782, 3.233, -4.622], [1.594, 0.002, -4.586], [1.593, 8.434, -4.594], [1.596, 5.193, -4.593], [1.6, 3.238, -4.615], [3.188, 7.792, -3.682], [3.188, 5.836, -3.682], [3.188, 2.599, -3.682], [3.188, 0.642, -3.682], [6.377, 7.792, -3.682], [6.377, 5.836, -3.682], [6.377, 2.599, -3.682], [6.377, 0.642, -3.682], [6.377, 0.002, -1.841], [6.377, 8.433, -1.841], [6.377, 5.196, -1.841], [6.377, 3.239, -1.841], [3.188, 0.002, -1.841], [3.188, 8.433, -1.841], [3.188, 5.196, -1.841], [3.188, 3.239, -1.841], [4.783, 7.792, -0.92], [4.783, 5.836, -0.92], [4.783, 2.599, -0.92], [4.783, 0.642, -0.92], [1.594, 7.792, -0.92], [1.594, 5.836, -0.92], [1.594, 2.599, -0.92], [1.594, 0.642, -0.92], [1.594, 0.002, 0.92], [1.594, 8.433, 0.92], [1.594, 5.196, 0.92], [1.594, 3.239, 0.92], [4.783, 0.002, 0.92], [4.783, 8.433, 0.92], [4.783, 5.196, 0.92], [4.783, 3.239, 0.92], [6.377, 7.792, 1.841], [6.377, 5.836, 1.841], [6.377, 2.599, 1.841], [6.377, 0.642, 1.841], [3.188, 7.792, 1.841], [3.188, 5.836, 1.841], [3.188, 2.599, 1.841], [3.188, 0.642, 1.841], [3.188, 0.002, 3.682], [3.188, 8.433, 3.682], [3.188, 5.196, 3.682], [3.188, 3.239, 3.682], [6.377, 0.002, 3.682], [6.377, 8.433, 3.682], [6.377, 5.196, 3.682], [6.377, 3.239, 3.682], [1.599, 7.795, 4.587], [1.592, 5.838, 4.598], [1.591, 2.596, 4.588], [1.597, 0.641, 4.609], [4.786, 7.793, 4.59], [4.778, 5.836, 4.608], [4.78, 2.598, 4.59], [4.786, 0.641, 4.611], [1.582, 5.194, 6.422], [4.763, 5.196, 6.44], [1.615, 10.392, 6.444], [4.802, 10.391, 6.447], [1.625, 8.437, 6.428], [1.562, 3.237, 6.429], [4.809, 8.434, 6.433], [4.751, 3.239, 6.434], [6.37, 5.841, 7.35], [0.035, 7.799, 7.326], [3.152, 2.595, 7.333], [3.217, 7.795, 7.335], [6.342, 2.594, 7.335], [3.16, 5.837, 7.374], [0.023, 0.639, 7.385], [3.21, 0.639, 7.388], [6.348, 5.193, 9.165], [0.097, 8.437, 9.169], [3.082, 3.242, 9.172], [6.277, 3.244, 9.178], [3.265, 8.433, 9.183], [3.106, 5.191, 9.207], [0.072, 10.391, 9.227], [3.252, 10.388, 9.231], [4.74, 5.87, 10.048], [4.878, 7.819, 10.061], [4.67, 2.594, 10.074], [1.677, 7.774, 10.084], [1.489, 2.598, 10.084], [4.862, 0.663, 10.166], [1.67, 0.657, 10.17], [1.522, 5.822, 10.21], [4.734, 5.205, 11.813], [5.232, 8.523, 11.85], [4.215, 3.313, 11.856], [1.987, 8.481, 11.867], [1.061, 3.185, 11.902], [1.913, 0.201, 12.078], [5.106, 0.214, 12.088], [1.072, 5.312, 12.111], [3.821, 6.341, 13.058], [3.612, 8.348, 13.07], [0.422, 8.328, 13.118], [2.635, 3.06, 13.153], [5.824, 3.012, 13.157], [5.51, 5.917, 14.297], [3.712, 0.726, 14.377], [0.554, 0.644, 14.396], [2.376, 5.92, 14.433], [5.312, 9.06, 15.543], [2.143, 9.036, 15.551], [0.784, 3.819, 15.531], [3.992, 3.87, 15.546], [5.491, 1.826, 16.554], [0.617, 7.04, 16.587], [2.297, 1.807, 16.577], [3.823, 7.031, 16.62], [5.475, 4.988, 17.62], [2.272, 4.979, 17.644], [0.632, 10.161, 17.683], [3.82, 10.163, 17.682], [0.71, 2.911, 18.717], [3.899, 2.92, 18.73], [2.219, 8.12, 18.816], [5.407, 8.115, 18.795], [2.281, 0.858, 19.857], [5.468, 0.852, 19.855], [3.834, 6.102, 19.863], [0.648, 6.103, 19.835], [3.851, 9.199, 21.044], [0.669, 9.215, 21.035], [5.417, 4.021, 20.827], [2.278, 4.052, 20.856]]}, "structure_relaxed_in_r2scan": {"lattice_angstrom": [[6.377, 0.0, 0.0], [0.0, 10.388, 0.0], [-2.301, 1.757, 37.827]], "species": ["Nb", "Nb", "Nb", "Nb", "Nb", "Nb", "Nb", "Nb", "Nb", "Nb", "Nb", "Nb", "Ga", "N", "Nb", "Nb", "Nb", "N", "N", "N", "N", "Ga", "Ga", "Ga", "N", "N", "Ga", "Ga", "Ga", "Ga", "N", "N", "Ga", "N", "N", "N", "N", "Ga", "Ga", "Ga", "N", "Ga", "N", "Ga", "Ga", "Ga", "N", "N", "N", "N", "N", "N", "Ga", "Ga", "Ga", "Ga", "Ga", "N", "Ga", "N", "Ga", "N", "Ga", "N", "Ga", "N", "Ga", "N", "Ga", "N", "Ga", "N", "Ga", "N", "Ga", "N", "Ga", "N", "Ga", "N", "Ga", "N", "Ga", "N", "Ga", "N", "Ga", "N", "Ga", "N", "Ga", "N", "Ga", "N", "Ga", "N", "Ga", "N", "Ga", "N", "Ga", "N", "Ga", "N", "Ga", "N", "Ga", "N", "Ga", "N", "Ga", "N", "Ga", "N", "Ga", "N", "Ga", "N", "Ga", "N", "Ga", "Ga", "Ga", "Ga", "N", "N", "N", "N", "N", "Ga", "Ga", "Ga", "Ga", "N", "N", "N", "Ga", "N", "N", "N", "N", "Ga", "Ga", "Ga", "N", "Ga", "Ga", "Ga", "Ga", "N", "N", "N", "Ga", "N", "N", "N", "N", "Ga", "Ga", "Ga", "N", "Nb", "Nb", "Nb", "Nb", "Nb", "Nb", "Nb", "Nb", "Nb", "Nb", "Nb", "Nb", "Nb", "Nb", "Nb", "Nb", "Nb", "Nb", "Nb", "Nb", "Nb", "Nb", "Nb", "Nb", "Nb", "Nb", "Nb", "Nb", "Nb", "Nb", "Nb", "Nb"], "cartesian_positions_angstrom": [[6.142, 0.111, -16.014], [2.96, 0.116, -16.06], [1.343, 5.352, -15.92], [4.55, 5.348, -15.878], [2.84, 3.358, -15.158], [1.402, 8.43, -14.845], [4.596, 8.446, -14.826], [6.139, 3.309, -14.826], [4.391, 1.295, -13.98], [1.335, 1.234, -13.94], [2.932, 6.302, -13.619], [6.238, 6.216, -13.51], [4.388, 4.231, -13.15], [2.849, 2.432, -13.16], [6.185, 9.584, -12.841], [3.017, 9.657, -12.824], [1.625, 3.8, -12.449], [1.44, 5.795, -11.969], [4.712, 5.805, -11.966], [1.402, 0.207, -11.988], [4.728, 0.476, -11.97], [5.657, 2.361, -11.937], [4.567, 7.718, -11.882], [1.467, 7.738, -11.848], [1.624, 3.322, -10.221], [4.891, 3.188, -10.206], [4.794, 5.146, -10.153], [1.553, 10.367, -10.089], [1.582, 5.259, -10.028], [4.749, 10.389, -10.08], [4.752, 8.425, -10.036], [1.566, 8.387, -9.996], [3.22, 2.608, -9.344], [3.217, 5.825, -9.19], [3.15, 0.654, -9.21], [6.339, 5.833, -9.17], [6.361, 0.657, -9.183], [0.081, 2.624, -9.203], [3.176, 7.773, -9.127], [6.333, 7.776, -9.13], [3.206, 3.222, -7.43], [3.197, 5.172, -7.355], [0.022, 3.24, -7.36], [6.369, 5.19, -7.334], [3.178, 10.404, -7.356], [6.371, 10.394, -7.341], [3.182, 8.444, -7.313], [6.362, 8.439, -7.309], [1.599, 5.833, -6.441], [4.776, 5.834, -6.427], [4.774, 0.646, -6.439], [1.591, 0.648, -6.434], [4.786, 2.598, -6.466], [1.621, 2.601, -6.457], [1.588, 7.792, -6.417], [4.772, 7.793, -6.408], [4.781, 0.006, -4.597], [4.781, 8.439, -4.582], [4.781, 5.189, -4.592], [4.782, 3.234, -4.614], [1.594, 0.004, -4.596], [1.593, 8.436, -4.587], [1.596, 5.193, -4.598], [1.6, 3.238, -4.61], [3.188, 7.792, -3.682], [3.188, 5.836, -3.682], [3.188, 2.599, -3.682], [3.188, 0.642, -3.682], [6.377, 7.792, -3.682], [6.377, 5.836, -3.682], [6.377, 2.599, -3.682], [6.377, 0.642, -3.682], [6.377, 0.002, -1.841], [6.377, 8.433, -1.841], [6.377, 5.196, -1.841], [6.377, 3.239, -1.841], [3.188, 0.002, -1.841], [3.188, 8.433, -1.841], [3.188, 5.196, -1.841], [3.188, 3.239, -1.841], [4.783, 7.792, -0.92], [4.783, 5.836, -0.92], [4.783, 2.599, -0.92], [4.783, 0.642, -0.92], [1.594, 7.792, -0.92], [1.594, 5.836, -0.92], [1.594, 2.599, -0.92], [1.594, 0.642, -0.92], [1.594, 0.002, 0.92], [1.594, 8.433, 0.92], [1.594, 5.196, 0.92], [1.594, 3.239, 0.92], [4.783, 0.002, 0.92], [4.783, 8.433, 0.92], [4.783, 5.196, 0.92], [4.783, 3.239, 0.92], [6.377, 7.792, 1.841], [6.377, 5.836, 1.841], [6.377, 2.599, 1.841], [6.377, 0.642, 1.841], [3.188, 7.792, 1.841], [3.188, 5.836, 1.841], [3.188, 2.599, 1.841], [3.188, 0.642, 1.841], [3.188, 0.002, 3.682], [3.188, 8.433, 3.682], [3.188, 5.196, 3.682], [3.188, 3.239, 3.682], [6.377, 0.002, 3.682], [6.377, 8.433, 3.682], [6.377, 5.196, 3.682], [6.377, 3.239, 3.682], [1.598, 7.793, 4.592], [1.594, 5.838, 4.589], [1.59, 2.594, 4.594], [1.598, 0.64, 4.605], [4.785, 7.791, 4.595], [4.779, 5.836, 4.601], [4.779, 2.597, 4.597], [4.786, 0.641, 4.605], [1.584, 5.191, 6.423], [4.762, 5.195, 6.445], [1.615, 10.391, 6.452], [4.801, 10.389, 6.452], [1.625, 8.437, 6.423], [1.562, 3.235, 6.427], [4.808, 8.432, 6.43], [4.75, 3.239, 6.431], [6.373, 5.84, 7.331], [0.035, 7.796, 7.329], [3.152, 2.593, 7.344], [3.216, 7.79, 7.342], [6.341, 2.593, 7.343], [3.159, 5.834, 7.364], [0.022, 0.64, 7.375], [3.213, 0.638, 7.382], [6.362, 5.195, 9.162], [0.098, 8.442, 9.159], [3.078, 3.238, 9.172], [6.272, 3.245, 9.172], [3.262, 8.436, 9.176], [3.102, 5.187, 9.22], [0.065, 10.395, 9.236], [3.255, 10.391, 9.244], [4.746, 5.877, 10.001], [4.879, 7.814, 10.046], [4.666, 2.589, 10.088], [1.675, 7.75, 10.082], [1.48, 2.588, 10.09], [4.862, 0.657, 10.176], [1.667, 0.651, 10.15], [1.519, 5.811, 10.198], [4.796, 5.234, 11.781], [5.249, 8.498, 11.844], [4.211, 3.374, 11.842], [1.984, 8.476, 11.852], [1.038, 3.147, 11.902], [1.905, 0.175, 12.058], [5.155, 0.193, 12.132], [1.01, 5.278, 12.178], [3.845, 6.341, 13.006], [3.613, 8.333, 13.02], [0.426, 8.295, 13.096], [2.633, 3.139, 13.116], [5.772, 2.909, 13.17], [5.449, 5.941, 14.333], [3.632, 0.749, 14.338], [0.61, 0.644, 14.37], [2.41, 5.941, 14.444], [5.32, 9.079, 15.496], [2.129, 9.09, 15.54], [0.75, 3.849, 15.482], [3.982, 3.898, 15.536], [5.462, 1.852, 16.501], [0.618, 7.077, 16.549], [2.278, 1.857, 16.544], [3.818, 7.073, 16.567], [5.463, 5.012, 17.599], [2.257, 5.025, 17.571], [0.642, 10.218, 17.649], [3.828, 10.195, 17.609], [0.679, 2.928, 18.609], [3.866, 2.936, 18.678], [2.217, 8.134, 18.716], [5.419, 8.13, 18.71], [2.285, 0.864, 19.761], [5.463, 0.816, 19.76], [3.819, 6.058, 19.767], [0.637, 6.076, 19.715], [3.867, 9.146, 20.896], [0.679, 9.158, 20.905], [5.407, 3.958, 20.694], [2.244, 4.011, 20.711]]}}, {"contact_face": "(211)", "contact_strains_percent": [-0.6, -6.4], "area_angstrom2": 49.7, "formula": "Ga40N43Nb38", "electron_barrier_eV": 0.49, "hole_barrier_eV": 2.66, "interface_energy_J_per_m2": 0.66, "rough_electron_barriers_at_the_semiconductors_upper_and_lower_faces_from_the_field_in_its_middle_eV": [-0.09, 1.07], "k_mesh": [6, 4, 1], "largest_force_eV_per_angstrom": 0.077, "relaxation_settled": true, "thickest_mixed_layer_angstrom": 2.0, "contact_atoms": 38, "contact_atoms_over_3.6_angstrom_from_the_semiconductors": 18, "structure_from_the_learned_potential": {"lattice_angstrom": [[0.0, 5.194, 0.0], [-9.565, 0.0, 0.0], [0.608, 1.817, 32.772]], "species": ["Nb", "Nb", "Nb", "Nb", "Nb", "Nb", "Nb", "Nb", "N", "Nb", "Nb", "N", "Nb", "Nb", "Nb", "Ga", "N", "Ga", "Ga", "N", "Ga", "N", "N", "Ga", "N", "Ga", "Ga", "N", "Ga", "N", "N", "Ga", "Ga", "N", "Ga", "N", "Ga", "N", "Ga", "N", "Ga", "N", "Ga", "N", "Ga", "N", "Ga", "N", "Ga", "N", "Ga", "N", "Ga", "N", "Ga", "N", "Ga", "N", "Ga", "N", "Ga", "N", "Ga", "N", "Ga", "N", "Ga", "N", "Ga", "N", "Ga", "N", "Ga", "N", "Ga", "N", "Ga", "N", "Ga", "N", "Ga", "N", "Ga", "N", "Ga", "N", "Ga", "N", "Ga", "N", "N", "Ga", "N", "Nb", "Ga", "N", "N", "Nb", "Nb", "Nb", "Nb", "Nb", "Nb", "Nb", "Nb", "Nb", "Nb", "Nb", "Nb", "Nb", "Nb", "Nb", "Nb", "Nb", "Nb", "Nb", "Nb", "Nb", "Nb", "Nb", "Nb"], "cartesian_positions_angstrom": [[-9.175, 2.086, -14.155], [-4.256, 4.398, -14.105], [-1.935, 0.559, -13.974], [-6.723, 3.303, -14.059], [-8.936, 4.993, -12.84], [-6.308, 0.85, -12.768], [-3.825, 1.767, -12.665], [-1.624, 3.302, -12.137], [-7.107, 4.238, -12.065], [-8.321, 2.607, -11.445], [-5.223, 3.586, -11.36], [-0.114, 4.257, -10.919], [-1.529, 0.586, -10.516], [-7.953, 0.155, -10.207], [-4.796, 0.805, -10.08], [-3.098, 2.92, -9.459], [-3.04, 0.715, -9.173], [-6.604, 2.723, -9.184], [-0.047, 2.297, -9.099], [-6.397, 0.691, -8.951], [-9.551, 5.202, -7.468], [-3.175, 3.27, -7.467], [-0.015, 3.226, -7.401], [-3.151, 5.211, -7.336], [-6.416, 3.242, -7.314], [-6.381, 5.174, -7.19], [-4.762, 2.601, -6.489], [-1.56, 0.641, -6.453], [-1.616, 2.602, -6.466], [-4.743, 0.644, -6.416], [-8.01, 0.629, -6.396], [-8.0, 2.58, -6.405], [-4.77, -0.002, -4.575], [-4.778, 3.234, -4.633], [-1.586, 0.003, -4.602], [-1.599, 3.236, -4.626], [-7.985, -0.006, -4.566], [-7.978, 3.237, -4.592], [-6.377, 2.599, -3.682], [-6.377, 0.642, -3.682], [-3.188, 2.599, -3.682], [-3.188, 0.642, -3.682], [0.0, 2.599, -3.682], [0.0, 0.642, -3.682], [-3.188, 0.002, -1.841], [-3.188, 3.239, -1.841], [0.0, 0.002, -1.841], [0.0, 3.239, -1.841], [-6.377, 0.002, -1.841], [-6.377, 3.239, -1.841], [-4.783, 2.599, -0.92], [-4.783, 0.642, -0.92], [-1.594, 2.599, -0.92], [-1.594, 0.642, -0.92], [-7.971, 2.599, -0.92], [-7.971, 0.642, -0.92], [-1.594, 0.002, 0.92], [-1.594, 3.239, 0.92], [-7.971, 0.002, 0.92], [-7.971, 3.239, 0.92], [-4.783, 0.002, 0.92], [-4.783, 3.239, 0.92], [-3.188, 2.599, 1.841], [-3.188, 0.642, 1.841], [0.0, 2.599, 1.841], [0.0, 0.642, 1.841], [-6.377, 2.599, 1.841], [-6.377, 0.642, 1.841], [0.0, 0.002, 3.682], [0.0, 3.239, 3.682], [-6.377, 0.002, 3.682], [-6.377, 3.239, 3.682], [-3.188, 0.002, 3.682], [-3.188, 3.239, 3.682], [-1.609, 2.611, 4.521], [-1.596, 0.67, 4.568], [-7.947, 2.587, 4.575], [-7.971, 0.631, 4.638], [-4.791, 2.594, 4.62], [-4.773, 0.624, 4.68], [-1.62, 5.226, 6.33], [-1.66, 3.26, 6.364], [-7.944, 5.174, 6.476], [-7.916, 3.222, 6.432], [-4.761, 5.184, 6.544], [-4.803, 3.217, 6.51], [-0.016, 2.58, 7.117], [-0.02, 0.637, 7.36], [-3.2, 2.562, 7.344], [-6.371, 0.628, 7.505], [-3.149, 0.606, 7.526], [-6.379, 2.61, 7.489], [-0.252, 3.207, 8.868], [-1.73, 4.645, 8.957], [-8.95, 0.796, 9.32], [-3.076, 3.09, 9.279], [-6.4, 3.281, 9.365], [-6.258, 0.072, 9.546], [-3.722, 1.192, 9.927], [-8.411, 3.559, 10.246], [-1.356, 2.267, 10.416], [-5.785, 2.613, 11.331], [-3.444, 3.909, 11.376], [-1.004, 5.124, 11.686], [-8.096, 1.225, 11.738], [-5.368, 0.201, 12.8], [-3.048, 1.531, 12.912], [-7.72, 4.08, 13.049], [-0.591, 2.821, 13.083], [-7.281, 1.738, 14.44], [-4.937, 3.063, 14.314], [-0.193, 0.463, 14.478], [-2.612, 4.35, 14.392], [-6.915, 4.584, 15.817], [-4.534, 0.659, 15.789], [-9.376, 3.313, 15.865], [-2.193, 1.953, 15.858], [-6.498, 2.239, 17.231], [-4.109, 3.476, 17.239], [-8.943, 0.968, 17.246], [-1.759, 4.77, 17.337]]}, "structure_relaxed_in_r2scan": {"lattice_angstrom": [[0.0, 5.194, 0.0], [-9.565, 0.0, 0.0], [0.708, 1.843, 32.731]], "species": ["Nb", "Nb", "Nb", "Nb", "Nb", "Nb", "Nb", "Nb", "N", "Nb", "Nb", "N", "Nb", "Nb", "Nb", "Ga", "N", "Ga", "Ga", "N", "Ga", "N", "N", "Ga", "N", "Ga", "Ga", "N", "Ga", "N", "N", "Ga", "Ga", "N", "Ga", "N", "Ga", "N", "Ga", "N", "Ga", "N", "Ga", "N", "Ga", "N", "Ga", "N", "Ga", "N", "Ga", "N", "Ga", "N", "Ga", "N", "Ga", "N", "Ga", "N", "Ga", "N", "Ga", "N", "Ga", "N", "Ga", "N", "Ga", "N", "Ga", "N", "Ga", "N", "Ga", "N", "Ga", "N", "Ga", "N", "Ga", "N", "Ga", "N", "Ga", "N", "Ga", "N", "Ga", "N", "N", "Ga", "N", "Nb", "Ga", "N", "N", "Nb", "Nb", "Nb", "Nb", "Nb", "Nb", "Nb", "Nb", "Nb", "Nb", "Nb", "Nb", "Nb", "Nb", "Nb", "Nb", "Nb", "Nb", "Nb", "Nb", "Nb", "Nb", "Nb", "Nb"], "cartesian_positions_angstrom": [[-9.212, 2.14, -14.171], [-4.257, 4.433, -14.049], [-1.968, 0.651, -13.996], [-6.75, 3.323, -14.046], [-8.967, 5.03, -12.899], [-6.33, 0.889, -12.737], [-3.813, 1.832, -12.582], [-1.695, 3.462, -12.219], [-7.169, 4.296, -12.048], [-8.406, 2.672, -11.432], [-5.333, 3.551, -11.357], [-0.173, 4.358, -10.967], [-1.501, 0.716, -10.587], [-7.992, 0.159, -10.232], [-4.787, 0.753, -10.053], [-3.109, 2.965, -9.52], [-3.005, 0.697, -9.196], [-6.665, 2.685, -9.18], [-0.062, 2.305, -9.048], [-6.415, 0.672, -8.954], [-9.54, 5.214, -7.486], [-3.181, 3.276, -7.472], [-0.012, 3.234, -7.352], [-3.141, 5.216, -7.356], [-6.423, 3.236, -7.307], [-6.384, 5.168, -7.196], [-4.764, 2.607, -6.509], [-1.562, 0.651, -6.447], [-1.63, 2.609, -6.473], [-4.739, 0.651, -6.423], [-7.996, 0.636, -6.379], [-7.998, 2.582, -6.394], [-4.769, -0.0, -4.593], [-4.778, 3.236, -4.625], [-1.585, 0.004, -4.617], [-1.6, 3.239, -4.611], [-7.985, -0.006, -4.574], [-7.977, 3.24, -4.568], [-6.377, 2.599, -3.682], [-6.377, 0.642, -3.682], [-3.188, 2.599, -3.682], [-3.188, 0.642, -3.682], [0.0, 2.599, -3.682], [0.0, 0.642, -3.682], [-3.188, 0.002, -1.841], [-3.188, 3.239, -1.841], [0.0, 0.002, -1.841], [0.0, 3.239, -1.841], [-6.377, 0.002, -1.841], [-6.377, 3.239, -1.841], [-4.783, 2.599, -0.92], [-4.783, 0.642, -0.92], [-1.594, 2.599, -0.92], [-1.594, 0.642, -0.92], [-7.971, 2.599, -0.92], [-7.971, 0.642, -0.92], [-1.594, 0.002, 0.92], [-1.594, 3.239, 0.92], [-7.971, 0.002, 0.92], [-7.971, 3.239, 0.92], [-4.783, 0.002, 0.92], [-4.783, 3.239, 0.92], [-3.188, 2.599, 1.841], [-3.188, 0.642, 1.841], [0.0, 2.599, 1.841], [0.0, 0.642, 1.841], [-6.377, 2.599, 1.841], [-6.377, 0.642, 1.841], [0.0, 0.002, 3.682], [0.0, 3.239, 3.682], [-6.377, 0.002, 3.682], [-6.377, 3.239, 3.682], [-3.188, 0.002, 3.682], [-3.188, 3.239, 3.682], [-1.611, 2.611, 4.544], [-1.593, 0.667, 4.552], [-7.949, 2.59, 4.593], [-7.97, 0.634, 4.624], [-4.792, 2.592, 4.632], [-4.774, 0.626, 4.654], [-1.604, 5.217, 6.325], [-1.667, 3.251, 6.373], [-7.937, 5.177, 6.485], [-7.928, 3.227, 6.432], [-4.76, 5.171, 6.534], [-4.804, 3.214, 6.5], [-0.021, 2.571, 7.148], [-0.02, 0.634, 7.343], [-3.224, 2.524, 7.379], [-6.358, 0.634, 7.465], [-3.132, 0.576, 7.457], [-6.383, 2.6, 7.494], [-0.273, 3.237, 8.878], [-1.808, 4.595, 8.944], [-8.959, 0.681, 9.322], [-3.082, 3.01, 9.303], [-6.421, 3.295, 9.344], [-6.272, 0.083, 9.557], [-3.74, 1.142, 10.058], [-8.382, 3.441, 10.228], [-1.344, 2.196, 10.408], [-5.77, 2.573, 11.32], [-3.419, 3.828, 11.419], [-0.988, 5.059, 11.667], [-8.083, 1.162, 11.716], [-5.334, 0.146, 12.83], [-3.034, 1.467, 12.938], [-7.709, 4.046, 13.026], [-0.567, 2.778, 13.07], [-7.264, 1.764, 14.407], [-4.895, 3.023, 14.314], [-0.174, 0.459, 14.454], [-2.596, 4.316, 14.401], [-6.865, 4.602, 15.798], [-4.507, 0.661, 15.795], [-9.332, 3.349, 15.83], [-2.17, 1.946, 15.842], [-6.448, 2.284, 17.195], [-4.046, 3.492, 17.248], [-8.9, 1.022, 17.183], [-1.726, 4.831, 17.291]]}}], "notes_on_the_results": {"notes": ["at electron barriers under 0.29 eV the Fermi level is inside r²SCAN's own conduction band, whose electrons may hold the barrier up", "in 1 of its 3 cells the two crystals have mixed, so the interface isn't abrupt: the barrier there is that of the mixed layer found, and not of the contact's own crystal and face, and the interface energy includes the heat of that reaction, as far as this thin cell and short search let it go", "the search could add or remove atoms at the chemical potentials given, as if from a reservoir, and the interface energy includes what that gained; had the two crystals been their only source, with pure elements left over, the same cells would give 0.89 J/m², or less if those elements reacted in turn"]}, "run_times": ["structure search with the learned potential PET-MAD, 4 runs (121 to 193 atoms): 834 to 1,207 s each on 16 vCPUs (AMD EPYC).", "r²SCAN relaxation in our DFT code, 3 runs (121 to 193 atoms): 195 to 397 s each on 16 vCPUs (AMD EPYC).", "r²SCAN single point in our DFT code (160 atoms): 923 s on 16 vCPUs (AMD EPYC).", "r²SCAN single point in our DFT code, 2 runs (121 to 193 atoms): 156 to 471 s each on 16 vCPUs (AMD EPYC)."]}